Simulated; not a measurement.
{"formula": "Sr2TaN3", "space_group": "Cmc2_1", "property": "Seebeck coefficient against doping and temperature", "of": {"carriers": "electrons"}, "method": {"name": "Boltzmann equation at a constant relaxation time, on r²SCAN's bands with spin–orbit coupling", "program": "The DFT code and BoltzTraP2 26.3.1", "known_error": "In our only tests with gaps over 1 eV in r²SCAN, on three oxides and TiCoSb, whose gaps reach 2.2 eV, it fell short of all 14 measured coefficients, typically by a third."}, "notes": ["BoltzTraP2 interpolated the bands from 118 k-points that symmetry leaves distinct, and misses further points near the edges by about 1 meV.", "Each mass is that of one parabolic band with as many electrons and the same conductivity or Seebeck coefficient.", "The values without an axis are for grains of all orientations side by side.", "While one sign of carrier conducts, the coefficient depends on how the relaxation time changes with energy, and not on its length. The second set of values has scattering in proportion to the density of states, which in doped crystals missed measurements by more, nearly always falling short, and sometimes had the wrong sign.", "Doping only moves the Fermi level in the static crystal's bands, which is crude at 10²¹ per cm³. Phonon drag and polarons are left out, and whether the crystal can be so doped or so heated isn't calculated.", "The remaining notes are on the crystal's structure and ground state.", "The gap in r²SCAN is typically 20 to 30% too narrow, by our tests."], "values": {"net_doping_per_cm3": [1e+18, 1e+19, 1e+20, 1e+21], "seebeck_coefficient_microvolt_per_K": {"300 K": [-416, -224, -74, -51], "600 K": [-513, -318, -148, -89], "900 K": [-595, -399, -222, -122]}, "seebeck_coefficient_with_scattering_by_density_of_states_microvolt_per_K": {"300 K": [-366, -179, -39, 22], "600 K": [-450, -255, -77, 28], "900 K": [-506, -309, -121, 6]}, "seebeck_coefficient_by_axis_microvolt_per_K": {"a": {"300 K": [-419, -227, -78, -24], "600 K": [-515, -320, -146, -49], "900 K": [-583, -387, -203, -76]}, "b": {"300 K": [-412, -220, -64, -31], "600 K": [-495, -299, -120, -56], "900 K": [-559, -362, -180, -88]}, "c": {"300 K": [-420, -228, -80, -73], "600 K": [-531, -337, -176, -122], "900 K": [-638, -442, -268, -155]}}, "conductivity_over_relaxation_time_1e18_per_ohm_m_s": {"300 K": [0.05, 0.5, 4.6, 24], "600 K": [0.045, 0.45, 4.0, 23], "900 K": [0.037, 0.37, 3.3, 21]}, "conductivity_over_relaxation_time_by_axis_1e18_per_ohm_m_s": {"a": {"300 K": [0.047, 0.47, 4.5, 21], "600 K": [0.044, 0.44, 4.0, 19], "900 K": [0.035, 0.35, 3.1, 16]}, "b": {"300 K": [0.058, 0.58, 4.9, 13], "600 K": [0.049, 0.48, 4.0, 13], "900 K": [0.035, 0.35, 2.9, 12]}, "c": {"300 K": [0.044, 0.44, 4.3, 37], "600 K": [0.043, 0.43, 4.1, 36], "900 K": [0.04, 0.4, 3.9, 36]}}, "fermi_level_above_the_conduction_band_bottom_eV": {"300 K": [-0.06, 0.01, 0.13, 0.37], "600 K": [-0.18, -0.06, 0.1, 0.34], "900 K": [-0.33, -0.15, 0.05, 0.31]}, "conductivity_mass_in_electron_masses": {"300 K": [0.56, 0.57, 0.62, 1.2], "600 K": [0.62, 0.63, 0.7, 1.2], "900 K": [0.76, 0.77, 0.85, 1.3]}, "seebeck_mass_in_electron_masses": {"300 K": [0.55, 0.55, 0.55, 1.7], "600 K": [0.58, 0.59, 0.64, 1.6], "900 K": [0.73, 0.74, 0.83, 1.5]}, "highest_power_factor_over_relaxation_time_1e10_W_per_m_K2_s": {"300 K": 6.1, "600 K": 18, "900 K": 32}, "doping_at_that_power_factor_per_cm3": {"300 K": 1e+21, "600 K": 1e+21, "900 K": 1e+21}, "seebeck_coefficient_at_that_power_factor_microvolt_per_K": {"300 K": -51, "600 K": -89, "900 K": -122}, "with_a_coefficient_of_at_least_100_microvolt_per_K": {"highest_power_factor_over_relaxation_time_1e10_W_per_m_K2_s": {"300 K": 3.0, "600 K": 13}, "doping_at_that_power_factor_per_cm3": {"300 K": 3e+19, "600 K": 4e+20}, "seebeck_coefficient_at_that_power_factor_microvolt_per_K": {"300 K": -139, "600 K": -100}}, "gap_of_these_bands_eV": 2.66}, "structure": {"cell": {"a": 11.783, "b": 6.869, "c": 5.579}, "sites": [["Sr", "8b", 0.1612, 0.1703, 0], ["Ta", "4a", 0, 0.345, 0.4732], ["N", "4a", 0, 0.3933, 0.1271], ["N", "8b", 0.1366, 0.198, 0.5318]], "relaxed_in": "r²SCAN", "starting_structure": "a guess, made by putting other elements into another crystal's structure, and relaxing or resizing it with learned potentials"}, "ground_state": {"method": "r²SCAN", "program": "dft", "energy_above_hull_meV_per_atom": 0, "magnetic_order": "none"}, "notes_on_the_results": {"notes": ["The bands have a gap of 2.66 eV, against a gap of 2.66 eV without spin–orbit coupling.", "Within 0.3 eV of their bottom, the conduction bands have minima at Γ (one valley) and at a point near k = (1, 0.13, 0) (2 valleys, in one spin–orbit branch, 0.27 eV higher). Here k is in the reciprocal axes of the conventional cell. Valleys with a barrier of under 15 meV between them count as one. Where the coupling parts the spins, a valley that is named for a point may lie beside it.", "The highest power factor is sought among the dopings of 10¹⁷ to 10²¹ per cm³ that give the coefficient the carriers' own sign, and leave the Fermi level within 0.5 eV of the gap. At 300, 600 and 900 K it is still rising at one of those limits. At 300 and 600 K its coefficient is under 100 μV/K in size, so the carriers' own conduction of heat would leave a poor thermoelectric."]}, "run_times": {"this_property": ["r²SCAN+SOC single point with band energies, 3 runs (12 atoms, 48 k-points): from 13 s (bands at 25 k-points) to 20 s (bands at 89 k-points) on 16 vCPUs (AMD EPYC), summing to 48 s.", "BoltzTraP2, band interpolation and Boltzmann transport (12 atoms, 24 bands, 118 irreducible k-points): 7 s on 4 vCPUs (Intel Xeon).", "BoltzTraP2, band interpolation and search for valleys (12 atoms, 24 bands, 118 irreducible k-points): 2 s on 4 vCPUs (Intel Xeon).", "Together these used 13 vCPU-minutes."]}}